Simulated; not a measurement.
{"formula": "Ba8Ni2Cu", "space_group": "C2/m", "property": "magnetic ground state among collinear orders", "method": {"name": "r²SCAN", "program": "dft", "known_error": "On metals of V to Ni other than oxides and halides in our tests, it told rightly whether a magnet has a net moment or is an antiferromagnet in 82 of 96, made strong magnets' net moments 14% too large on average, and gave moments to 13 of 22 that have no magnetic order. Its competing phases and elements may have used any of our builds. Put on one zero, their energies agreed within 0.13 meV per atom in nine of ten, but about one magnetic run in fifty ended in another state."}, "notes": ["The moments are spins alone, and a site's is that within a sphere whose radius is about 0.4 of its atom's shortest bond.", "The polarisation is averaged over about 0.1 eV."], "caution": "Some of these results are doubtful; see the notes after them.", "values": {"magnetic_order": "ferromagnetic", "kind_of_order_is_decided_in_this_method": false, "net_moment_μB_per_formula_unit": 0.55, "magnetisation_T": 0.012, "site_moments_μB": {"Ni": 0.03}, "spin_polarisation_at_fermi_level_percent": 4, "list_of_orders": [{"order": "parallel spins", "energy_meV_per_magnetic_atom": 0}, {"order": "no moments", "energy_meV_per_magnetic_atom": 9.8}]}, "structure": {"cell": {"a": 14.183, "b": 10.999, "c": 6.751, "beta": 91.65}, "sites": [["Ba", "4i", 0.1774, 0, 0.7356], ["Ba", "4i", 0.3955, 0, 0.2567], ["Ba", "8j", 0.1108, 0.2267, 0.2363], ["Ni", "4i", 0.3886, 0, 0.758], ["Cu", "2a", 0, 0, 0]], "relaxed_in": "r²SCAN", "starting_structure": "a calculated one from the Alexandria database"}, "ground_state": {"method": "r²SCAN", "program": "dft", "energy_above_hull_meV_per_atom": 104}, "notes_on_the_results": {"notes": ["By their coarse meshes of k-points, the list's energies can be several meV off.", "The magnetic order is undecided, since no order with opposed spins was tried. The values are for parallel spins. DFT often gives a metal weak moments that the real one lacks, so this one's may not be real.", "This is the lowest state found from two collinear starts. The list's distances and energies, per Ni, are from rougher runs with fewer k-points, on the structure relaxed from parallel spins. With the two compared states relaxed and with the full k-points, the best other state lies 6.3 meV per Ni higher. Most of the moment lies outside the spheres of the atoms that count as magnetic, so these energies aren't couplings between those atoms' spins."]}}